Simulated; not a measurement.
{"formula": "CaMgAu2Sb2", "space_group": "Pm", "property": "relaxed structure and formation energy", "method": {"name": "r²SCAN", "program": "our DFT code", "known_error": "On compounds other than oxides and halides in our tests, it missed measured formation enthalpies by 0.06 eV per atom and volumes by 1.6% on average. Its competing phases and elements may have used any of our builds. Put on one zero, their energies agreed within 0.13 meV per atom in nine of ten, but about one magnetic run in fifty ended in another state."}, "notes": ["A learned potential took the relaxation's first steps, and DFT finished it. No distortion of lower symmetry was looked for, except any that an order of spins or orbitals brings, so the crystal may be unstable against one.", "The values with spin–orbit coupling rest on a further run, with no atom moved. All the others leave it out. In our tests on six compounds, our DFT code and VASP differed by 0.01 eV per atom on average in the coupling's effect on the formation energy.", "The hull is built from a list of measured and predicted phases of these elements, in the same method. Most of those were relaxed by a learned potential and then loosely by DFT, which in a few left the potential's cell as it was.", "In our tests the cohesive energies of 22 transition metals missed by 0.4 eV per atom on average, and a compound carries its elements' errors in proportion.", "The states at the Fermi level are averaged over about 0.1 eV.", "A label such as Ca1 counts that element's sites, in the structure's order.", "Our list of phases has no other structure of this formula, so none was compared."], "values": {"formation_energy_eV_per_atom": -0.691, "energy_above_hull_meV_per_atom": 11, "cohesive_energy_eV_per_atom": 3.31, "band_gap_eV": 0.0, "states_at_fermi_level_per_eV_per_atom": 0.05, "unenhanced_sommerfeld_coefficient_mJ_per_K2_per_mol_of_atoms": 0.13, "density_g_per_cm3": 8.0, "volume_Å3_per_atom": 24.28, "magnetic_order": "none", "formation_energy_with_spin_orbit_eV_per_atom": -0.705, "band_gap_with_spin_orbit_eV": 0.0, "states_at_fermi_level_with_spin_orbit_per_eV_per_atom": 0.06, "dimensions_of_bonding": 3, "is_polar": true, "nearest_neighbours_Å": {"Mg–Au": 2.72, "Au–Sb": 2.76, "Ca–Au": 2.9}, "neighbours": {"Ca1, Ca3 and Ca4": "4 Au at 2.90 to 3.01 Å and 6 Sb at 3.28 to 3.46 Å", "Ca2": "4 Au (2 at 2.96, 1 at 2.99 and 1 at 3.00 Å) and 6 Sb at 3.26 to 3.35 Å", "Mg1, Mg2 and Mg4": "4 Au at 2.77 to 2.82 Å and 6 Sb at 3.20 to 3.37 Å", "Mg3": "4 Au (1 at 2.72, 2 at 2.77 and 1 at 2.79 Å) and 6 Sb at 3.21 to 3.43 Å", "Au1": "4 Sb (2 at 2.89, 1 at 2.90 and 1 at 2.95 Å) and 4 Ca (1 at 2.90, 1 at 2.91 and 2 at 2.93 Å)", "Au2, Au4 and Au8": "4 Sb at 2.76 to 2.91 Å, 3 Mg at 2.78 to 2.82 Å and 1 Ca at 2.99 to 3.01 Å", "Au3, Au5 and Au7": "2 Mg at 2.77 to 2.80 Å, 4 Sb at 2.78 to 2.98 Å and 2 Ca at 2.95 to 2.97 Å", "Au6": "1 Mg at 2.72 Å, 4 Sb (2 at 2.80, 1 at 2.81 and 1 at 3.25 Å) and 3 Ca (2 at 2.96 and 1 at 2.98 Å)", "Sb1 and Sb6": "4 Au at 2.77 to 2.88 Å, 2 Ca at 3.26 to 3.35 Å and 4 Mg at 3.22 to 3.43 Å", "Sb2": "4 Au (1 at 2.79, 2 at 2.80 and 1 at 2.90 Å), 4 Ca (2 at 3.31 and 2 at 3.34 Å) and 2 Mg at 3.41 Å", "Sb3": "4 Au (2 at 2.76 and 2 at 2.78 Å), 5 Mg (1 at 3.25, 2 at 3.30 and 2 at 3.32 Å) and 1 Ca at 3.31 Å", "Sb4": "4 Au (1 at 2.80, 2 at 2.91 and 1 at 2.95 Å), 3 Mg (2 at 3.21 and 1 at 3.27 Å) and 3 Ca (2 at 3.31 and 1 at 3.46 Å)", "Sb5": "4 Au (2 at 2.89, 1 at 2.95 and 1 at 2.96 Å), 1 Mg at 3.25 Å and 5 Ca (2 at 3.33, 2 at 3.36 and 1 at 3.45 Å)", "Sb7": "4 Au (1 at 2.96, 2 at 2.97 and 1 at 2.98 Å), 4 Ca (2 at 3.28 and 2 at 3.29 Å) and 2 Mg at 3.30 and 3.37 Å", "Sb8": "4 Au (1 at 2.84, 2 at 2.86 and 1 at 3.25 Å), 3 Mg (1 at 3.20 and 2 at 3.32 Å) and 3 Ca (1 at 3.29 and 2 at 3.32 Å)"}, "lowest_mixture_of_other_formulas": [{"formula": "MgAuSb", "space_group": "F-43m", "share_of_atoms": 0.5, "formation_energy_eV_per_atom": -0.482, "structure_is_by_analogy": true}, {"formula": "CaAuSb", "space_group": "P6_3mc", "share_of_atoms": 0.5, "formation_energy_eV_per_atom": -0.924, "structure_is_from": "OQMD"}], "energy_above_that_mixture_meV_per_atom": 11}, "structure": {"cell": {"a": 9.394, "b": 4.68, "c": 14.032, "beta": 109.18}, "sites": [["Ca", "1a", 0, 0, 0], ["Ca", "1a", 0.2491, 0, 0.4975], ["Ca", "1a", 0.507, 0, 0.9969], ["Ca", "1b", 0.1249, 0.5, 0.7411], ["Mg", "1a", 0.7461, 0, 0.4923], ["Mg", "1b", 0.3761, 0.5, 0.2471], ["Mg", "1b", 0.6455, 0.5, 0.7481], ["Mg", "1b", 0.8765, 0.5, 0.2513], ["Au", "1a", 0.1909, 0, 0.8736], ["Au", "1a", 0.4437, 0, 0.3657], ["Au", "1a", 0.6878, 0, 0.859], ["Au", "1a", 0.9247, 0, 0.3684], ["Au", "1b", 0.0707, 0.5, 0.138], ["Au", "1b", 0.3494, 0.5, 0.6326], ["Au", "1b", 0.5714, 0.5, 0.134], ["Au", "1b", 0.7997, 0.5, 0.609], ["Sb", "1a", 0.1265, 0, 0.2518], ["Sb", "1a", 0.381, 0, 0.7471], ["Sb", "1a", 0.6263, 0, 0.2467], ["Sb", "1a", 0.8743, 0, 0.7389], ["Sb", "1b", 0.2533, 0.5, 0.0016], ["Sb", "1b", 0.4997, 0.5, 0.4898], ["Sb", "1b", 0.7538, 0.5, 0.9971], ["Sb", "1b", 0.9968, 0.5, 0.4929]], "relaxed_in": "r²SCAN", "before_relaxation": {"source": "a calculated one from the Open Quantum Materials Database", "space_group": "Pm", "cell": {"a": 9.446, "b": 4.709, "c": 14.123, "beta": 109.25}, "sites": [["Ca", "1a", 0, 0, 0], ["Ca", "1a", 0.2514, 0, 0.4965], ["Ca", "1a", 0.5091, 0, 0.996], ["Ca", "1b", 0.1254, 0.5, 0.7419], ["Mg", "1a", 0.7488, 0, 0.4922], ["Mg", "1b", 0.3804, 0.5, 0.2468], ["Mg", "1b", 0.6439, 0.5, 0.7457], ["Mg", "1b", 0.88, 0.5, 0.2512], ["Au", "1a", 0.1915, 0, 0.874], ["Au", "1a", 0.4465, 0, 0.3654], ["Au", "1a", 0.6876, 0, 0.8568], ["Au", "1a", 0.9273, 0, 0.3685], ["Au", "1b", 0.074, 0.5, 0.1377], ["Au", "1b", 0.3454, 0.5, 0.6308], ["Au", "1b", 0.5744, 0.5, 0.1329], ["Au", "1b", 0.8013, 0.5, 0.6084], ["Sb", "1a", 0.1292, 0, 0.2517], ["Sb", "1a", 0.3805, 0, 0.7465], ["Sb", "1a", 0.6288, 0, 0.2463], ["Sb", "1a", 0.8755, 0, 0.7383], ["Sb", "1b", 0.2554, 0.5, 0.0019], ["Sb", "1b", 0.501, 0.5, 0.4896], ["Sb", "1b", 0.7553, 0.5, 0.9961], ["Sb", "1b", 0.9997, 0.5, 0.4933]]}}, "notes_on_the_results": {"notes": ["The formation energy is relative to fcc Ca, hcp Mg, fcc Au and rhombohedral Sb.", "No lower state came from starting with parallel spins.", "It has no gap, as the valence and conduction bands overlap, by at least 0.21 eV.", "With spin–orbit coupling it has no gap, as the valence and conduction bands overlap by at least 0.30 eV. Without it there is none, as they overlap by at least 0.21 eV. The two overlaps come from different k-points, so a change in them needn't all be the coupling's."]}, "run_times": {"relaxation_and_ground_state": ["The learned potential PET-MAD, first guess at the structure, which DFT may not use (24 atoms): 10 s on 4 vCPUs (Intel Xeon).", "Our DFT code, r²SCAN single point, 5 runs (24 atoms): from 11 s (18 k-points, spin-polarised) to 63 s (168 k-points) on 16 vCPUs, summing to 2.6 min.", "Our DFT code, r²SCAN relaxation (24 atoms, 80 k-points, 4 steps): 84 s on 16 vCPUs (Intel Xeon).", "Our DFT code, r²SCAN single point with band energies, 3 runs (24 atoms, 72 k-points): from 64 s (bands at 126 k-points) to 94 s (bands at 41 k-points) on 16 vCPUs, summing to 3.8 min.", "Our DFT code, r²SCAN single point with density of states (24 atoms, 36 k-points, 288-point k-mesh for the density of states): 30 s on 16 vCPUs (AMD EPYC).", "Our DFT code, r²SCAN+SOC single point with density of states (24 atoms, 36 k-points, 288-point k-mesh for the density of states): 2.0 min on 16 vCPUs (AMD EPYC).", "Our DFT code, r²SCAN+SOC single point with band energies (24 atoms, 36 k-points, bands at 14 k-points): 2.6 min on 16 vCPUs (Intel Xeon).", "Together these used 3.4 vCPU-hours."]}}